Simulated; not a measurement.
{"formula": "CsCoOsP2", "space_group": "I-4m2", "property": "electric field gradients and quadrupole couplings", "method": {"name": "r²SCAN", "program": "dft", "known_error": "These runs use's own PAW data, which differ from the ground state's."}, "notes": ["The gradients are for atoms at rest. Vzz is the tensor's principal value of largest size. A coupling is the size of eQVzz/h, for the isotope's tabulated quadrupole moment Q (Stone, IAEA, INDC(NDS)-0833, 2021).", "Spin–orbit coupling is left out, which can move the gradients at and beside Os. In our tests it moved some heavy elements' by next to nothing, and Bi's in Bi₂Se₃ by over half.", "We haven't compared a gradient at Os with measurement, so the known error doesn't cover it."], "caution": "Some of these results are doubtful; see the notes after them.", "structure": {"cell": {"a": 3.83, "c": 14.629}, "sites": [["Cs", "2a", 0, 0, 0], ["Co", "2c", 0, 0.5, 0.25], ["Os", "2d", 0, 0.5, 0.75], ["P", "4e", 0, 0, 0.3334]], "relaxed_in": "r²SCAN", "starting_structure": "a calculated one from the Open Quantum Materials Database"}, "values": {"sites": {"Cs": {"Vzz_1e21_V_per_m2": -10.6, "asymmetry": 0.0, "isotope": "133Cs", "quadrupole_coupling_size_MHz": 0.882, "highest_NQR_line_MHz": 0.189}, "Co": {"Vzz_1e21_V_per_m2": -1.01, "asymmetry": 0.0, "isotope": "59Co", "quadrupole_coupling_size_MHz": 10.3, "highest_NQR_line_MHz": 2.2}, "Os": {"Vzz_1e21_V_per_m2": 18.0, "asymmetry": 0.0, "Vzz_axis": "along c", "isotope": "189Os", "quadrupole_coupling_size_MHz": 374, "highest_NQR_line_MHz": 187}, "P": {"Vzz_1e21_V_per_m2": -3.28, "asymmetry": 0.87}}}, "ground_state": {"method": "r²SCAN", "program": "dft", "energy_above_hull_meV_per_atom": 0, "magnetic_order": "none"}, "notes_on_the_results": {"notes": ["By Löwdin's projections in the DFT code, Os's d orbitals hold 7.17 electrons, and dxy + dx²−y² − (dxz + dyz)/2 − dz² is −0.29, with z along the axis of Vzz. These counts move charge from anions to cations, so they compare only between sites with like neighbours, and to about 0.03 electron. A positive imbalance makes Vzz more positive, but uneven p orbitals, which aren't counted, often outweigh it.", "At Cs, Co and P, a coarser mesh of k-points may change the gradient by up to a quarter, or by 0.04 × 10²¹ V/m² where it is small.", "Where the asymmetry is near 1, Vzz's sign and axis say little."]}, "run_times": {"this_property": ["r²SCAN single point with electric field gradients (5 atoms, 3,888 k-points): 60 s on 4 vCPUs (Intel Xeon).", "r²SCAN single point with electric field gradients on a coarser k-mesh as a check (5 atoms, 1,728 k-points): 24 s on 4 vCPUs (Intel Xeon).", "r²SCAN single point (5 atoms, 800 k-points): 14 s on 4 vCPUs (Intel Xeon).", "Together these used 6.5 vCPU-minutes."]}}